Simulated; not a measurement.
{"formula": "TlAgS3", "space_group": "Pnma", "property": "orbital make-up of the electronic states", "method": {"name": "r²SCAN+rVV10, with Löwdin's projections of the states", "program": "our DFT code", "known_error": "In our tests on 61 crystals, our DFT code and VASP agreed within 0.05 eV on a centre and 1 point on a share nine times in ten, but another choice of orbitals often changes a share by 10 to 60% of itself, and typically moves a centre by 0.1 eV, or by 0.3 for an early metal's d and 0.7 for a metal's p."}, "notes": ["Our DFT code projects the states on free atoms' orbitals, made orthogonal by Löwdin's method, and our own script averages over energy, so counts and shares are approximate.", "A shell's centre is the mean energy of the middle 80% of its filled states, over all its element's atoms, and its marks are the means around their 10% and 90% points. Its count includes its share of the bonds, so a formally empty shell has one too.", "Energies are from the valence-band top, and states are counted down to −12 eV, or −17 for Tl 6s, Tl 6p and S 3p. A shell may have gaps between its marks, so its centre is a mean and needn't be a level. Weight in a distant band can pull a mark far out, and the centre too.", "The shares of the highest filled and the lowest empty state are means over any states that are degenerate with them. Those within 0.3 eV can differ, since a flatter band nearby can outweigh that state.", "The rest of the states lies in shells that aren't named, such as most elements' outer s, or in no orbital, as between the atoms. Most metals' empty p shells aren't projected on, so their neighbours' counts and shares take in part of that weight.", "These states are calculated without spin–orbit coupling, which would split Tl 6p.", "The remaining notes are on the crystal's structure and ground state.", "r²SCAN+rVV10 puts Cu's and Ag's filled d levels too high, so such a compound's gap is typically 0.6 to 1.1 eV too narrow, and can close."], "caution": "The crystal's structure or ground state is in some doubt; see the notes after the results.", "structure": {"cell": {"a": 9.227, "b": 7.386, "c": 6.975}, "sites": [["Tl", "4c", 0.0913, 0.25, 0.3719], ["Ag", "4a", 0, 0, 0], ["S", "4c", 0.2995, 0.25, 0.7929], ["S", "8d", 0.1709, 0.0238, 0.742]], "relaxed_in": "r²SCAN+rVV10", "starting_structure": "a calculated one from the Alexandria database"}, "values": {"filled_shells": {"Tl 6s": {"electrons_per_atom": 1.9, "centre_eV": -4.73, "lower_mark_eV": -6.8, "upper_mark_eV": -1.3}, "Tl 6p": {"electrons_per_atom": 1.0, "centre_eV": null, "lower_mark_eV": null, "upper_mark_eV": -1.1}, "Ag 4d": {"electrons_per_atom": 9.8, "centre_eV": -3.79, "lower_mark_eV": -5.0, "upper_mark_eV": -2.6}, "S 3p": {"electrons_per_atom": 4.3, "centre_eV": -3.61, "lower_mark_eV": -8.1, "upper_mark_eV": -0.7}}, "shares_within_0.3_eV_of_the_valence_band_top_percent": {"S 3p": 80, "Ag 4d": 5, "Tl 6s": 4, "Tl 6p": 3, "the rest": 8}, "shares_within_0.3_eV_of_the_conduction_band_bottom_percent": {"S 3p": 38, "Tl 6p": 36, "Tl 6s": 2, "Ag 4d": 1, "the rest": 22}, "shares_of_the_highest_filled_state_percent": {"S 3p": 85, "Tl 6p": 5, "Ag 4d": 3, "Tl 6s": 1, "the rest": 6}, "shares_of_the_lowest_empty_state_percent": {"Tl 6p": 40, "S 3p": 26, "Ag 4d": 4, "the rest": 30}}, "ground_state": {"method": "r²SCAN+rVV10", "program": "our DFT code", "energy_above_hull_meV_per_atom": 66, "magnetic_order": "none"}, "notes_on_the_results": {"notes": ["Part of Tl 6p lies far down, among the s bands, which pull its lower mark down to −14.4 eV, and can pull its centre too, which comes out at −4.71 eV, so neither is given as a value.", "The remaining notes are on the crystal's structure and ground state.", "The crystal's relaxation moved far from the starting structure."]}, "run_times": {"this_property": ["Our DFT code, r²SCAN+rVV10 single point with density of states (20 atoms, 48 k-points, 384-point k-mesh for the density of states): 67 s on 16 vCPUs (Intel Xeon)."]}}